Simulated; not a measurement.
{"reaction": "[Sn(OH)₄(H₂O)₂] + HF ⇌ [SnF(OH)₃(H₂O)₂] + H₂O", "what": "Exchange of hydroxide, oxide or water for HF, to give Sn(IV) with 1 × fluoride, at a net charge of 0", "ligand": {"name": "fluoride", "as_a_neutral_molecule": "HF", "SMILES_without_its_movable_protons,_and_with_its_donors_numbered": "[F-:1]"}, "about": "An equilibrium in water at 25 °C and infinite dilution, of the sort that decides what wet etches, cleans and polishes dissolve and keep in solution. A complex here has one central atom, and is given in its lowest form found, with whatever number of bound waters that has. Ions and ligands are crossed to fill series, so many of these species would really precipitate, polymerise or react further, or form too slowly to be seen, and none of that is considered.", "series": ["Exchange of hydroxide, oxide or water for HF, to give M(IV) with 1 × fluoride, at a net charge of 0", "Exchange of hydroxide, oxide or water for L, with a charge of 0, to give Sn(IV) with 1 × L, at a net charge of 0", "Exchange of hydroxide, oxide or water for HF, to give Sn(IV) with n × fluoride, at a net charge of 0", "Exchange of hydroxide, oxide or water for HF, to give Sn(IV) with 1 × fluoride, at a net charge of q"], "method": {"solvent": "There are two models of the water, both inside a continuum. The fuller one gives each solute 12 explicit outer waters, beyond any that are bound to its centre. The other has no outer waters. The continuum has no hydrogen bonds, and hydrates small or highly charged ions too weakly, so without outer waters a reaction that neutralises charge is often too favourable by many powers of ten.", "structures": "The learned potential OrbMol-v2, with a cheap continuum and corrections from DFT, searched the number of bound waters, the donors, the protons' places, the shape and the conformation. The lowest forms were then relaxed in B3LYP-D4 by PySCF, in C-PCM water with SMD's radii, with def2-SVP on H to F, def2-TZVP on heavier atoms (less the main groups' f functions), and diffuse functions on N, chalcogens and halogens. They were ranked by their free energy in ωB97M-V, the main method, less 8 kJ/mol for each bound water, which is our estimate of its gain from outer waters. The lowest was given outer waters, as were any close second and any likely form with one or two more bound waters, which may last only among outer ones. The lowest of those was then taken, by that method and the potential's vibrations, or by DFT's own where those were in doubt. It's used in every method. The model with no outer waters uses the form from which that cluster was begun, which needn't be its own lowest. Except under its clusters, a species is described below as it is with no outer waters.", "outer_waters": "The learned potential searched about 250 arrangements of the outer waters on that form, and B3LYP-D4 relaxed the whole of the likeliest cluster in which the solute keeps its protons and ligands. Its vibrations are from one-sided differences of DFT's forces, less the potential's estimate of their anharmonic error. A solute X has the chemical potential of X(H₂O)₁₂, less that of (H₂O)₁₂ at a twelfth of the liquid's concentration. One minimum so stands for the liquid's many arrangements. Bound waters may come off as it relaxes, which leaves more than 12 outer ones, and those further ones are subtracted at water's own chemical potential. The solute's conformation isn't searched again among the waters, so it may keep an inner hydrogen bond that they would really open. A free ligand, or an ion with only water's ligands, usually has the mean of two or three independent searches. Any CCSD(T) value with outer waters is ωB97M-V's, plus what CCSD(T) changes in the reaction without them, in which each proton is for this counted as H₃O⁺ less H₂O. There is none if a species has another form among the waters.", "free_energies": "All methods share the terms for nuclear motion: a rigid rotor with B3LYP-D4's unscaled harmonic vibrations, from differences of its forces, with Grimme's free-rotor entropy for modes under about 100 cm⁻¹. Small imaginary wavenumbers, which waters' nearly free turns often give, count as real. The terms include the spin's multiplicity and the symmetry number, which for a complex and its clusters is that of its donors on the nearest ideal polyhedron, halved if it's chiral and its ligand isn't. A linear complex has the whole molecule's, if that is larger. Other forms, conformers and orbital degeneracy aren't counted. Solutes are at 1 mol/L, and water is the pure liquid.", "energies": "Final energies are single points by PySCF, in the def2-TZVPD basis with density fitting, in SMD's continuum of water at 25 °C, with SMD18's radii for Br and I and at least 2 Å for each metal. Elements past Kr have def2's scalar-relativistic core potentials, and there is no other relativity, no spin–orbit coupling and no counterpoise correction. The second continuum is C-PCM, with 1.2 times the van der Waals radii (1.32 Å for H, and at least 2.4 Å for metals) and no surface tensions. The values in a vacuum are on the same structures. There most ions with two or more negative charges don't bind their last electrons, which only the basis holds in. CCSD(T) is a composite estimate of its basis limit in a vacuum, with ωB97M-V's solvation energy added: Hartree–Fock in quadruple zeta, MP2's correlation extrapolated from triple and quadruple zeta (both by PySCF), and Psi4's DLPNO-CCSD(T) less its local MP2 in triple zeta, with its normal cut-offs, but for a tight one on pairs and looser ones on triples. The bases are jun-cc-pV(n+d)Z for H, B to F and Al to Cl, cc-pwCVnZ for the d block, and aug-cc-pwCVnZ less its highest diffuse shell for the heavier p block, with core potentials from Cu on. The d block's outer cores and the heavier p block's d shells are correlated, and other cores are frozen. On 14 small reactions of ours, the local approximation was 0.014 eV (0.6% of their mean size) from canonical CCSD(T) on average, and at most 0.04 eV (3%), and bound every complex a little too weakly.", "water": "With outer waters, a water molecule's chemical potential is the step from (H₂O)₁₂ to (H₂O)₁₃, by the means of about 16 searches of each. Without them, it's that of one molecule in the continuum, at 55.34 mol/L.", "properties": "Charges, spins and Wiberg's bond orders are of ωB97M-V's orbitals in SMD, in intrinsic atomic orbitals that are built on the free atoms' Hartree–Fock orbitals. The frontier levels are that calculation's too, where the lowest empty one is often a diffuse state, and the dipole is about the centre of mass.", "tests": "Of 464 species that were searched again with twice the starts, 13 came out over 14 kJ/mol lower with outer waters, which is 2.5 powers of ten in a constant, and 13 as much higher. The largest fall was 25 kJ/mol. Of 925 searches of outer waters on ions that had several, 1 ended over 25 kJ/mol above their middle one, or the lower of two. Such a stray is left out, but wouldn't be noticed in a complex with a ligand, which nearly always has only one. In 189 reactions with no outer waters, ωB97M-V/def2-QZVPPD was 2.9 kJ/mol from the main method on average (4.2% of their free energies' mean size). In 189 reactions with no outer waters, ωB97M-V by Psi4 was 0.9 kJ/mol from the main method on average (1.3% of their free energies' mean size).", "runs": "The runs below include those on rival forms, whose warnings needn't apply to the forms that are used."}, "results": [{"model": "with 12 outer waters", "equation": "[Sn(OH)₄(H₂O)₂] + HF ⇌ [SnF(OH)₃(H₂O)₂] + H₂O", "known_error": "We found too few measured constants of this sort to check it. As a rough guide, this is the check of our binding constants. Against 553 binding constants that were measured, or follow from measured constants, ωB97M-V's values with 12 outer waters were 2.5 powers of ten off on average (50% of their mean size), with a mean error of +1.8.", "scatter": "Independent searches of one solute's outer waters scatter by about 6 kJ/mol, which here is a standard deviation of about 1.3 in the value.", "log₁₀ K of exchange": {"ωB97M-V": 3.8, "PBE0-D3(BJ)": 3.4, "r²SCAN-D4": 2.6, "CCSD(T)": 3.5}, "agreement": "The 4 methods agree in sign, and span 1.2, or 32% of ωB97M-V's value. They share the structures and the model of the water, whose errors aren't in that spread."}, {"model": "with no outer waters", "equation": "[Sn(OH)₄(H₂O)₂] + HF ⇌ [SnF(OH)₃(H₂O)₂] + H₂O", "known_error": "We found too few measured constants of this sort to check it. As a rough guide, this is the check of our binding constants. Against 553 binding constants that were measured, or follow from measured constants, ωB97M-V's values with no outer waters were 9.3 powers of ten off on average (185% of their mean size), with a mean error of +9.3.", "log₁₀ K of exchange": {"ωB97M-V": 8.4, "PBE0-D3(BJ)": 8.3, "r²SCAN-D4": 8.8, "LC-ωPBE-D3(BJ)": 8.9, "CCSD(T)": 8.1}, "agreement": "The 5 methods agree in sign, and span 0.8, or 10% of ωB97M-V's value. They share the structures and the model of the water, whose errors aren't in that spread.", "in_another_continuum": {"ωB97M-V in C-PCM": 8.3}}], "free_energy's_parts_kJ_per_mol": {"ωB97M-V energy in a vacuum": -13.2, "ωB97M-V SMD solvation": -42.4, "B3LYP-D4 nuclear motion, with spin and symmetry": 7.4, "total with no outer waters": -48.2, "ωB97M-V change to the model with outer waters": 26.6, "total with 12 outer waters": -21.6}, "species": [{"species": "[Sn(OH)₄(H₂O)₂]", "spin": "singlet", "coordination_number": 6, "shape": "distorted octahedral", "opposite_each_other": ["H₂O and OH", "H₂O and OH", "OH and OH"], "bonds_to_the_centre": [{"donor": "OH", "B3LYP-D4_lengths_Å": [2.021, 2.025, 2.031, 2.033], "ωB97M-V_bond_orders": [0.61, 0.6, 0.59, 0.59]}, {"donor": "H₂O", "B3LYP-D4_lengths_Å": [2.294, 2.31], "ωB97M-V_bond_orders": [0.26, 0.26]}], "ωB97M-V_charges_e": {"Sn": 1.96, "OH, on average": -0.58, "H₂O, on average": 0.17}, "most_positive_proton": {"on": "O", "ωB97M-V_charge_e": 0.441, "B3LYP-D4_bond_length_Å": 0.973}, "ωB97M-V_levels_eV": {"highest filled": -10.799, "lowest empty": 0.226}, "ωB97M-V_dipole_D": 6.47, "ωB97M-V_SMD_solvation_energy_kJ_per_mol": -150.7, "CCSD_T1_diagnostic": 0.0139, "B3LYP-D4_zero_point_energy_kJ_per_mol": 263.0, "symmetry_number": 2, "searched": {"relaxations by the learned potential": 264, "constitutions ranked by DFT": 7, "forms that DFT began to relax": 6}, "other_forms": [{"form": "[Sn(OH)₄(H₂O)]", "spin": "singlet", "shape": "trigonal bipyramidal", "donors": {"OH": 4, "H₂O": 1}, "free_energy_above_it_with_no_outer_waters_kJ_per_mol": {"ωB97M-V": 6.1, "PBE0-D3(BJ)": 0.9, "r²SCAN-D4": 8.9, "LC-ωPBE-D3(BJ)": 1.5}}, {"form": "[Sn(OH)₄]", "spin": "singlet", "shape": "tetrahedral", "donors": {"OH": 4}, "free_energy_above_it_with_no_outer_waters_kJ_per_mol": {"ωB97M-V": 16.1, "PBE0-D3(BJ)": 5.6, "r²SCAN-D4": 22.8, "LC-ωPBE-D3(BJ)": 7.2}}], "its_clusters_with_outer_waters": [{"hydrogen_bonds_given_to_the_outer_waters": 7, "hydrogen_bonds_taken_from_them": 8, "ωB97M-V_charge_on_them_e": -0.06, "B3LYP-D4_bonds_to_the_centre_Å": {"OH": [2.044, 2.057, 2.064, 2.069], "H₂O": [2.174, 2.203]}, "ωB97M-V_chemical_potential_less_that_with_no_outer_waters_kJ_per_mol": -13.4}, {"hydrogen_bonds_given_to_the_outer_waters": 8, "hydrogen_bonds_taken_from_them": 7, "ωB97M-V_charge_on_them_e": -0.03, "B3LYP-D4_bonds_to_the_centre_Å": {"OH": [2.028, 2.057, 2.068, 2.069], "H₂O": [2.182, 2.188]}, "ωB97M-V_chemical_potential_less_that_with_no_outer_waters_kJ_per_mol": -26.0}, {"hydrogen_bonds_given_to_the_outer_waters": 7, "hydrogen_bonds_taken_from_them": 8, "ωB97M-V_charge_on_them_e": -0.12, "B3LYP-D4_bonds_to_the_centre_Å": {"OH": [2.037, 2.054, 2.064, 2.07], "H₂O": [2.174, 2.179]}, "ωB97M-V_chemical_potential_less_that_with_no_outer_waters_kJ_per_mol": -25.1}]}, {"species": "HF", "spin": "singlet", "most_positive_proton": {"on": "F", "ωB97M-V_charge_e": 0.511, "B3LYP-D4_bond_length_Å": 0.936}, "ωB97M-V_most_negative_donor's_charge_e": -0.51, "ωB97M-V_levels_eV": {"highest filled": -14.327, "lowest empty": 2.126}, "ωB97M-V_dipole_D": 2.17, "ωB97M-V_SMD_solvation_energy_kJ_per_mol": -17.9, "CCSD_T1_diagnostic": 0.01, "B3LYP-D4_zero_point_energy_kJ_per_mol": 23.4, "symmetry_number": 1, "searched": {"relaxations by the learned potential": 88, "constitutions ranked by DFT": 1, "forms that DFT began to relax": 1}, "its_clusters_with_outer_waters": [{"hydrogen_bonds_given_to_the_outer_waters": 1, "hydrogen_bonds_taken_from_them": 2, "ωB97M-V_charge_on_them_e": 0.17, "ωB97M-V_chemical_potential_less_that_with_no_outer_waters_kJ_per_mol": -12.1}, {"hydrogen_bonds_given_to_the_outer_waters": 1, "hydrogen_bonds_taken_from_them": 1, "ωB97M-V_charge_on_them_e": 0.16, "ωB97M-V_chemical_potential_less_that_with_no_outer_waters_kJ_per_mol": -9.1}, {"hydrogen_bonds_given_to_the_outer_waters": 1, "hydrogen_bonds_taken_from_them": 2, "ωB97M-V_charge_on_them_e": 0.17, "ωB97M-V_chemical_potential_less_that_with_no_outer_waters_kJ_per_mol": -8.6}]}, {"species": "[SnF(OH)₃(H₂O)₂]", "spin": "singlet", "coordination_number": 6, "shape": "octahedral", "opposite_each_other": ["F and H₂O", "H₂O and OH", "OH and OH"], "bonds_to_the_centre": [{"donor": "F", "B3LYP-D4_lengths_Å": [2.007], "ωB97M-V_bond_orders": [0.47]}, {"donor": "OH", "B3LYP-D4_lengths_Å": [2.012, 2.012, 2.021], "ωB97M-V_bond_orders": [0.62, 0.62, 0.61]}, {"donor": "H₂O", "B3LYP-D4_lengths_Å": [2.265, 2.287], "ωB97M-V_bond_orders": [0.28, 0.27]}], "ωB97M-V_charges_e": {"Sn": 2.01, "F": -0.69, "OH, on average": -0.56, "H₂O, on average": 0.18}, "most_positive_proton": {"on": "O", "ωB97M-V_charge_e": 0.444, "B3LYP-D4_bond_length_Å": 0.973}, "ωB97M-V_levels_eV": {"highest filled": -10.972, "lowest empty": 0.178}, "ωB97M-V_dipole_D": 13.43, "ωB97M-V_SMD_solvation_energy_kJ_per_mol": -180.2, "CCSD_T1_diagnostic": 0.0141, "B3LYP-D4_zero_point_energy_kJ_per_mol": 233.1, "symmetry_number": 1, "searched": {"relaxations by the learned potential": 264, "constitutions ranked by DFT": 6, "forms that DFT began to relax": 10}, "other_forms": [{"form": "[SnF(OH)₃(H₂O)]", "spin": "singlet", "shape": "trigonal bipyramidal", "donors": {"F": 1, "OH": 3, "H₂O": 1}, "free_energy_above_it_with_no_outer_waters_kJ_per_mol": {"ωB97M-V": 13.4, "PBE0-D3(BJ)": 8.3, "r²SCAN-D4": 16.6, "LC-ωPBE-D3(BJ)": 8.9}}], "B3LYP-D4_harmonic_wavenumbers_cm⁻¹": "45 76 91 102 107 119 132 164 169 177 183 186 194 208 279 299 446 458 492 528 552 580 628 647 827 871 881 1561 1562 3722 3730 3781 3782 3790 3800 3805", "B3LYP-D4_atoms_Å": "Sn 0.000 0.000 0.000; F -1.703 -0.028 -1.062; O 0.810 -1.546 -1.018; O 0.797 1.549 -1.007; O -0.854 1.736 1.178; O 1.863 0.184 1.313; O -0.775 -0.972 1.583; H -0.698 -1.930 1.444; H 2.344 1.026 1.228; H 1.286 1.216 -1.777; H 1.687 -1.771 -0.668; H -0.375 2.579 1.096; H -0.971 1.579 2.131; H 1.710 0.050 2.265", "its_clusters_with_outer_waters": [{"hydrogen_bonds_given_to_the_outer_waters": 7, "hydrogen_bonds_taken_from_them": 6, "ωB97M-V_charge_on_them_e": 0.1, "B3LYP-D4_bonds_to_the_centre_Å": {"F": [2.012], "OH": [2.029, 2.042, 2.051], "H₂O": [2.181, 2.215]}, "ωB97M-V_chemical_potential_less_that_with_no_outer_waters_kJ_per_mol": -13.9}], "the_first_cluster's_B3LYP-D4_atoms_Å": "Sn 0.000 0.000 0.000; F -1.569 -0.068 -1.257; O 0.897 -1.634 -0.834; O 0.875 1.422 -1.190; O -1.059 1.644 0.967; O 1.726 0.374 1.336; O -0.908 -1.113 1.433; H -0.631 -2.049 1.332; H 2.558 0.475 0.791; H 1.848 1.381 -1.110; H 1.807 -1.478 -1.168; H -0.710 2.523 0.653; H -1.006 1.701 1.978; H 1.909 -0.291 2.086; O -0.466 -0.690 4.006; H -1.078 -1.210 4.549; H -0.707 -0.872 3.049; O 1.638 2.936 2.500; H 2.487 3.172 2.905; H 1.766 2.038 2.121; O 2.144 -1.183 3.363; H 1.247 -1.113 3.766; H 2.255 -2.134 3.137; O -0.112 -2.645 -3.125; H 0.195 -2.311 -2.239; H 0.072 -3.596 -3.113; O 1.829 -1.043 -4.339; H 1.399 -0.159 -4.234; H 1.137 -1.676 -4.033; O 3.381 -1.272 -2.144; H 2.897 -1.179 -3.011; H 3.982 -2.026 -2.244; O 3.606 0.808 -0.468; H 3.692 0.052 -1.101; H 4.485 1.201 -0.366; O 0.267 -3.685 0.825; H 0.996 -3.801 1.469; H 0.622 -3.048 0.157; O 0.516 1.336 -3.854; H 0.623 1.397 -2.866; H 0.920 2.144 -4.204; O -0.785 1.982 3.550; H -0.645 1.062 3.879; H 0.111 2.369 3.451; O 0.341 3.790 0.113; H 0.915 3.702 0.904; H 0.662 3.080 -0.493; O 2.396 -3.879 2.694; H 2.257 -4.486 3.438; H 3.251 -4.141 2.315"}], "run_times": ["a search by a learned potential (OrbMol-v2, with a cheap continuum), with single points by B3LYP-D4 in C-PCM water in PySCF, 4 runs (2 to 15 atoms): 18 to 136 s each on 8 vCPUs (AMD EPYC).", "relaxation of the likeliest forms by B3LYP-D4 in C-PCM water, in PySCF, 3 runs (14 to 15 atoms): 216 to 257 s each on 8 vCPUs (AMD EPYC, Intel Xeon).", "a search by a learned potential (OrbMol-v2, with a cheap continuum), with single points and forces by B3LYP-D4 in C-PCM water in PySCF, 2 runs (14 to 15 atoms): 113 to 153 s each on 8 vCPUs (AMD EPYC).", "relaxation of the likeliest forms by B3LYP-D4 in C-PCM water, in PySCF, 2 runs (2 to 3 atoms): 16 to 17 s each on 4 vCPUs (AMD EPYC).", "vibrations by B3LYP-D4 in C-PCM water, in PySCF, 5 runs (2 to 12 atoms): 5 to 327 s each on 4 vCPUs (AMD EPYC).", "def2-TZVPD single points in PySCF, in four functionals in SMD water, and in ωB97M-V also in C-PCM and a vacuum, 12 runs (2 to 15 atoms): 9 to 262 s each on 4 vCPUs (AMD EPYC, Intel Xeon).", "vibrations by B3LYP-D4 in C-PCM water, in PySCF, 2 runs (14 to 15 atoms): 151 to 179 s each on 16 vCPUs (Intel Xeon).", "a search of outer waters by a learned potential (OrbMol-v2, with a cheap continuum), 7 runs (38 to 51 atoms): 374 to 860 s each on 32 vCPUs (AMD EPYC, Intel Xeon).", "relaxation with outer waters by B3LYP-D4 in C-PCM water, in PySCF, 7 runs (38 to 51 atoms): 313 to 1,103 s each on 16 vCPUs (AMD EPYC, Intel Xeon).", "vibrations with outer waters by B3LYP-D4 in C-PCM water, in PySCF, 11 runs (38 to 51 atoms): 856 to 1,771 s each on 32 vCPUs (AMD EPYC, Intel Xeon).", "def2-TZVPD single points in PySCF, in three functionals in SMD water, 4 runs (50 to 51 atoms): 943 to 1,234 s each on 16 vCPUs (AMD EPYC, Intel Xeon).", "def2-TZVPD single points in PySCF, in three functionals in SMD water, 3 runs (38 atoms): 551 to 857 s each on 8 vCPUs (AMD EPYC, Intel Xeon)."]}